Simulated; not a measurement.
{"formula": "SiSe2", "space_group": "Ibam", "property": "pair of antisites", "of": {"defect": "Se and Si on each other's sites", "ends_as": "another defect, in which an exchanged atom lies far from the site that it was given", "charge": 0}, "method": {"name": "r²SCAN+rVV10 supercell, relaxed in a fixed cell", "program": "dft", "known_error": "It wasn't checked against measurement; in our tests larger cells changed it by up to 0.52 eV, and may change it by more where the two atoms aren't neighbours or leave their sites."}, "notes": ["Two nearby atoms of unlike elements, from among Se and Si, were exchanged in a supercell of 72 atoms that repeats every 11.3 Å, and all atoms were relaxed in the fixed cell.", "Only the neutral defect was calculated, though in a crystal with a gap a charged one may cost less.", "The remaining notes are on the crystal's structure and ground state.", "A real form can lie above another if it is made at high pressure or temperature. DFT can also misrank two forms, as r²SCAN puts rutile above anatase, and hcp Co above bcc.", "The gap in r²SCAN+rVV10 is typically 20 to 30% too narrow, by our tests."], "caution": "The crystal's structure or ground state is in some doubt; see the notes after the results.", "values": {"energy_to_exchange_two_nearby_atoms_eV": 4.59}, "structure": {"cell": {"a": 5.999, "b": 9.57, "c": 5.849}, "sites": [["Si", "4a", 0, 0, 0.25], ["Se", "8j", 0.2146, 0.1244, 0]], "relaxed_in": "r²SCAN+rVV10", "starting_structure": "a measured one from the Crystallography Open Database"}, "ground_state": {"method": "r²SCAN+rVV10", "program": "dft", "energy_above_hull_meV_per_atom": 15, "magnetic_order": "none"}, "notes_on_the_results": {"notes": ["The cheapest pair is Se–Si (2.28 Å), whose exchange takes 4.59 eV.", "The exchanged Se ends 1.3 Å from the site that it was given, so the energy is that of what the swap turns into, and not of a plain pair of antisites. The distances that shorten by 0.4 Å or more, to under 3.6 Å, are 1 Se–Si from 3.90 to 2.57 Å, 1 Se–Se from 4.24 to 3.22 Å and 1 Se–Se from 4.24 to 3.35 Å. In all, 4 Se and 2 Si move by 0.6 to 1.3 Å.", "The crystal's gap in r²SCAN+rVV10 is 2.01 eV, and the swap leaves 2.0 empty states in it, about 1.6 eV above the valence band. Its filled levels lie up to about 0.2 eV above the valence band.", "A learned potential (PET-OMat) finds that Se–Si (2.28 Å) goes back, so DFT started that pair from the undistorted crystal. DFT also relaxed that pair again after a random shake of the nearby atoms, which breaks any symmetry, and from one further structure that the potential suggested. The potential's structure led to the form that counts. Other minima may still be lower. Also relaxed: Se–Si (2.28 Å) from the undistorted crystal, 0.66 eV higher; Se–Si (4.72 Å) from its first guess, 0.81 eV higher; Se–Si (4.24 Å) from its first guess, 1.09 eV higher; Se–Si (4.72 Å) from a pushed guess, 1.17 eV higher; Se–Si (4.24 Å) from a pushed guess, 1.42 eV higher.", "The remaining notes are on the crystal's structure and ground state.", "The crystal lies 15 meV per atom above another structure of this formula, one built by analogy with a form of SiS₂, in space group P2_1/c, whose strongest bonds, judged by their lengths, form layers."]}, "run_times": {"this_property": ["The learned potential PET-OMat, relaxations of a supercell with an antisite pair, 2 runs (72 atoms): 54 s (1 defect position) and 2.4 min (2 defect positions) on 16 vCPUs (AMD EPYC).", "r²SCAN+rVV10 relaxation in a fixed cell, 9 runs (72 atoms, 4 k-points): from 42 s (5 steps) to 2.7 min (18 steps) on 16 vCPUs, summing to 13 min.", "r²SCAN+rVV10 single point, 13 runs (72 atoms): from 43 s (4 k-points, spin-polarised) to 2.8 min (16 k-points) on 16 vCPUs, summing to 14 min.", "r²SCAN+rVV10 single point, 6 runs: from 4 s (6 atoms, 48 k-points) to 7.2 min (72 atoms, 4 k-points, spin-polarised) on 4 vCPUs, summing to 19 min.", "The learned potential PET-OMat, relaxations of a supercell with an antisite pair, after pushes and from DFT's structure (72 atoms): 1.9 min on 4 vCPUs (AMD EPYC).", "Together these used 9.7 vCPU-hours.", "Its runs, timed or not, include those on the perfect crystal."]}}